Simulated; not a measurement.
{"formula": "BaGeO3", "space_group": "P2_12_12_1", "property": "band gap", "method": {"name": "HSE06, without phonons or spin–orbit coupling, but for the values that name the coupling", "program": "dft"}, "notes": ["Coordinates of k are in the reciprocal axes of the conventional cell.", "The remaining notes are on the crystal's structure and ground state.", "A real form can lie above another if it is made at high pressure or temperature. DFT can also misrank two forms, as r²SCAN puts rutile above anatase, and hcp Co above bcc."], "structure": {"cell": {"a": 4.625, "b": 5.733, "c": 12.88}, "sites": [["Ba", "4a", 0.2239, 0.1832, 0.3606], ["Ge", "4a", 0.1745, 0.8072, 0.5761], ["O", "4a", 0.2096, 0.2864, 0.9491], ["O", "4a", 0.2371, 0.1025, 0.5884], ["O", "4a", 0.2446, 0.6154, 0.6757]], "relaxed_in": "r²SCAN", "starting_structure": "a calculated one from the Materials Project"}, "values": {"band_gap_eV": 5.49, "gap_type": "indirect", "valence_top_at": "zone-boundary point k = (0.5, 0, 0.5)", "conduction_bottom_at": "Γ", "least_direct_gap_eV": 5.55, "least_direct_gap_at": "Γ", "band_gap_with_spin_orbit_eV": 5.49}, "ground_state": {"method": "r²SCAN", "program": "dft", "energy_above_hull_meV_per_atom": 15, "band_gap_eV": 4.38, "magnetic_order": "none"}, "notes_on_the_results": {"notes": ["Spin–orbit coupling doesn't change the gap in r²SCAN on this structure, and so is taken not to change HSE06's.", "The remaining notes are on the crystal's structure and ground state.", "The crystal lies 15 meV per atom above another structure of this formula, one from OQMD in space group C2/c."], "on_the_method": {"known_error": "In our tests on crystals other than halides to which it gave 4 to 6 eV, HSE06 missed 14 measured band gaps by 0.4 eV on average, nearly always too narrow, and 28 edges of absorption by as much, either way."}}, "run_times": {"this_property": ["HSE06 single point with band energies (20 atoms, 18 k-points, bands at 2 k-points): 81 s on 16 vCPUs (Intel Xeon).", "r²SCAN+SOC single point with band energies (20 atoms, 24 k-points, with a search for the band edges): 12 min on 16 vCPUs (AMD EPYC).", "Together these used 3.5 vCPU-hours.", "Of these, the runs added for a study of the band edges with spin–orbit coupling used 3.2 vCPU-hours."]}}